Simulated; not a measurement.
{"formula": "C16H32CuN14O6", "space_group": "P-1", "property": "refractive index and optical absorption", "method": {"name": "r²SCAN+rVV10 by independent particles, moved to HSE06's gap, without excitons, local fields, phonons or spin–orbit coupling", "program": "dft", "known_error": "We have no test on magnets, and in our tests on 54 other crystals with direct gaps over 1.2 eV, it missed the refractive index measured below the gap by 3% on average."}, "notes": ["In a magnet one shift for all transitions is crude, and those within an ion's own shell, which colour many such crystals, are missing. Local fields, which are strong in a molecule or a molecular ion, would lower the index most along its bonds, and can halve the birefringence, though they hardly changed a carbonate's.", "The onsets share the error of HSE06's gap. In our tests on nine magnetic oxides of copper, HSE06's gap was always wider than the measured one, by 1.4 eV on average.", "Coordinates of k are in the reciprocal axes of the conventional cell.", "The remaining notes are on the crystal's structure and ground state.", "Without a U, the gap in r²SCAN+rVV10 of a compound with moments on an open d shell can be several times too narrow.", "r²SCAN+rVV10 can choose the wrong magnetic order, or give one to a crystal that really has none."], "caution": "The crystal's structure or ground state is in some doubt; see the notes after the results.", "values": {"refractive_index_at_long_wavelengths": 1.64, "electronic_permittivity": 2.69, "refractive_index_at_589_nm": 1.66, "refractive_index_at_589_nm_by_polarisation": {"at 27° from a": 1.51, "at 35° from c": 1.72, "at 52° from b": 1.76}, "birefringence_at_long_wavelengths": 0.229, "birefringence_at_589_nm": 0.25, "abbe_number": 40, "onset_of_direct_absorption_at_1_per_μm_eV": 4.87, "onset_above_band_gap_eV": 0.8, "onset_of_direct_absorption_at_10_per_μm_eV": 5.58, "direct_absorption_at_589_nm_per_μm": 0, "efficiency_of_an_ideal_solar_cell_0.5_μm_thick_by_direct_absorption_percent": 0.0}, "structure": {"cell": {"a": 7.432, "b": 8.127, "c": 10.777, "alpha": 109.11, "beta": 97.02, "gamma": 97.59}, "sites": [["Cu", "1a", 0, 0, 0], ["C", "2i", 0.1221, 0.664, 0.3702], ["C", "2i", 0.1247, 0.8544, 0.6026], ["C", "2i", 0.1686, 0.7015, 0.9775], ["C", "2i", 0.1835, 0.0302, 0.6958], ["C", "2i", 0.265, 0.9719, 0.4419], ["C", "2i", 0.2756, 0.1647, 0.6617], ["C", "2i", 0.3252, 0.859, 0.021], ["C", "2i", 0.3933, 0.2846, 0.4973], ["O", "2i", 0.0436, 0.7266, 0.6236], ["O", "2i", 0.304, 0.9396, 0.33], ["O", "2i", 0.3883, 0.3976, 0.1402], ["N", "2i", 0.0141, 0.7446, 0.9015], ["N", "2i", 0.1719, 0.8374, 0.4769], ["N", "2i", 0.1709, 0.1001, 0.8266], ["N", "2i", 0.2543, 0.0175, 0.094], ["N", "2i", 0.2519, 0.267, 0.8674], ["N", "2i", 0.3113, 0.1394, 0.5359], ["N", "2i", 0.3185, 0.3121, 0.7687], ["H", "2i", 0.033, 0.674, 0.2858], ["H", "2i", 0.039, 0.7369, 0.8085], ["H", "2i", 0.0508, 0.5718, 0.4093], ["H", "2i", 0.1072, 0.3394, 0.1123], ["H", "2i", 0.1232, 0.6819, 0.0652], ["H", "2i", 0.2125, 0.5811, 0.919], ["H", "2i", 0.2453, 0.6194, 0.3359], ["H", "2i", 0.251, 0.0184, 0.1888], ["H", "2i", 0.2903, 0.3131, 0.4297], ["H", "2i", 0.3366, 0.133, 0.1025], ["H", "2i", 0.3533, 0.3732, 0.044], ["H", "2i", 0.3693, 0.8774, 0.9326], ["H", "2i", 0.4428, 0.8379, 0.0817], ["H", "2i", 0.4401, 0.4002, 0.5875], ["H", "2i", 0.494, 0.4964, 0.1725], ["H", "2i", 0.5089, 0.2486, 0.4476]], "relaxed_in": "r²SCAN+rVV10", "starting_structure": "a measured one from the Crystallography Open Database"}, "ground_state": {"method": "r²SCAN+rVV10", "program": "dft", "energy_above_hull_meV_per_atom": 162, "magnetic_order": "ferromagnetic", "kind_of_order_is_decided_in_this_method": false}, "notes_on_the_results": {"notes": ["Every transition is moved up by 1.75 eV, which makes the least direct gap 4.17 eV, as in HSE06. The band gap in HSE06 is 4.07 eV, and without a phonon or the flip of a spin nothing is absorbed between the two.", "The transition across r²SCAN+rVV10's least direct gap, at the zone-boundary point k = (0, 0.5, −0.5), is forbidden or nearly so: its Kane energy 2|p|²/m is under 0.01 eV. The first transition at that point whose mean Kane energy is 1 eV or more lies 1.49 eV higher.", "Direct absorption that is under 1 per μm, but can still matter in a thick piece, begins at the least direct gap of 4.17 eV.", "Some polarisation reaches 1 per μm at 4.85 eV, and each has done so by 5.67 eV. But they don't all reach it at once until 5.99 eV.", "Up to 11 eV, the mean ε₂, smoothed by 0.1 eV, has peaks of 3.2 at 5.7 eV, 3.7 at 6.8 eV, 1.4 at 8.0 eV and 1.5 at 8.7 eV.", "The remaining notes are on the crystal's structure and ground state.", "The magnetic order is undecided, since the lowest states are too close to rank with confidence. The spins lie 7.4 Å or more apart and hardly couple, so they would be paramagnetic at all but the lowest temperatures."]}, "run_times": {"this_property": ["HSE06 single point with band energies (69 atoms, 12 k-points, bands at 4 k-points, spin-polarised): 53 s on 32 vCPUs (Intel Xeon).", "r²SCAN+rVV10 single point with independent-particle optics (69 atoms, 96 k-points, 48-point k-mesh for the optics, 265 bands, k·p interpolation between the k-points, spin-polarised): 1.9 min on 16 vCPUs (AMD EPYC).", "r²SCAN+rVV10 single point with independent-particle optics (69 atoms, 96 k-points, 1 k-point for the optics, 87 empty bands, spin-polarised): 4.3 min on 16 vCPUs (Intel Xeon).", "Together these used 2.1 vCPU-hours."]}}